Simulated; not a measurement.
{"formula": "Ag2SbSiTe4", "space_group": "Fmm2", "property": "relaxed structure and formation energy", "method": {"name": "r²SCAN+rVV10", "program": "dft"}, "notes": ["The values with spin–orbit coupling rest on a further run, with no atom moved. All the others leave it out.", "The hull is built from a list of measured and predicted phases of these elements, in the same method. Most of those were relaxed by a learned potential and then loosely by DFT, which in a few left the potential's cell as it was.", "In our tests the cohesive energies of 22 transition metals missed by 0.4 eV per atom on average, and a compound carries its elements' errors in proportion.", "The states at the Fermi level are averaged over about 0.1 eV.", "A label such as Te1 counts that element's sites, in the structure's order.", "Our list of phases has no other structure of this formula, so none was compared."], "values": {"formation_energy_eV_per_atom": 0.026, "energy_above_hull_meV_per_atom": 142, "cohesive_energy_eV_per_atom": 2.97, "band_gap_eV": 0.0, "states_at_fermi_level_per_eV_per_atom": 0.19, "unenhanced_sommerfeld_coefficient_mJ_per_K2_per_mol_of_atoms": 0.46, "density_g_per_cm3": 5.75, "volume_Å3_per_atom": 31.62, "magnetic_order": "none", "formation_energy_with_spin_orbit_eV_per_atom": 0.031, "band_gap_with_spin_orbit_eV": 0.0, "states_at_fermi_level_with_spin_orbit_per_eV_per_atom": 0.2, "dimensions_of_bonding": 3, "is_polar": true, "nearest_neighbours_Å": {"Si–Te": 2.53, "Ag–Te": 2.78, "Sb–Te": 2.97}, "neighbours": {"Ag": "4 Te (2 at 2.78 and 2 at 2.80 Å) [AgTe₄ tetrahedron, angles 101 to 125°]", "Sb": "4 Te (2 at 2.97 and 2 at 3.01 Å) [SbTe₄, with angles of 101, 112 and 139°]", "Si": "4 Te (2 at 2.53 and 2 at 2.56 Å) [SiTe₄ tetrahedron, angles 107 to 116°]", "Te1": "1 Si at 2.53 Å, 2 Ag at 2.78 Å and 1 Sb at 3.01 Å", "Te2": "1 Si at 2.56 Å, 2 Ag at 2.80 Å and 1 Sb at 2.97 Å"}, "lowest_mixture_of_other_formulas": [{"formula": "SbSiTe3", "space_group": "R-3", "share_of_atoms": 0.625, "formation_energy_eV_per_atom": -0.138, "structure_is_from": "OQMD"}, {"formula": "Ag2Te", "space_group": "P2_1/c", "share_of_atoms": 0.375, "formation_energy_eV_per_atom": -0.081, "structure_is_from": "the Materials Project"}], "energy_above_that_mixture_meV_per_atom": 142}, "structure": {"cell": {"a": 9.229, "b": 9.899, "c": 11.075}, "sites": [["Ag", "8b", 0.25, 0.25, 0], ["Sb", "4a", 0, 0, 0.2327], ["Si", "4a", 0, 0, 0.7583], ["Te", "8c", 0, 0.2159, 0.6368], ["Te", "8d", 0.2331, 0, 0.8832]], "relaxed_in": "r²SCAN+rVV10", "before_relaxation": {"source": "a calculated one from the Alexandria database", "space_group": "Fmm2", "cell": {"a": 9.392, "b": 9.782, "c": 11.684}, "sites": [["Ag", "8b", 0.25, 0.25, 0], ["Sb", "4a", 0, 0, 0.2435], ["Si", "4a", 0, 0, 0.7523], ["Te", "8c", 0, 0.2185, 0.6313], ["Te", "8d", 0.2263, 0, 0.8783]]}}, "notes_on_the_results": {"notes": ["DFT reaches this structure both by itself and after a learned potential has taken the relaxation's first steps. No distortion of lower symmetry was looked for, except any that an order of spins or orbitals brings, so the crystal may be unstable against one.", "Through its 4 Te, Ag shares corners with 4 Ag (Ag–Te–Ag 112 to 124°), 4 Sb and 4 Si. Through its 4 Te, Sb shares corners with 8 Ag and 4 Si. Through its 4 Te, Si shares corners with 8 Ag and 4 Sb.", "The formation energy is relative to fcc Ag, rhombohedral Sb, diamond Si and trigonal Te.", "No lower state came from starting with parallel or opposed spins."], "on_the_method": {"known_error": "On compounds with a large volume per atom in our tests, it missed measured formation enthalpies by 0.06 eV per atom and volumes by 1.7% on average. Its competing phases and elements may have used any of our builds. Put on one zero, their energies agreed within 0.13 meV per atom in nine of ten, but about one magnetic run in fifty ended in another state."}}, "run_times": {"relaxation_and_ground_state": ["The learned potential PET-MAD, first guess at the structure, which DFT may not use (8 atoms): 12 s on 4 vCPUs (Intel Xeon).", "r²SCAN+rVV10 single point, 6 runs (8 atoms): from 27 s (32 k-points, spin-polarised) to 67 s (128 k-points, spin-polarised, light settings) on 4 vCPUs (Intel Xeon), summing to 4.3 min.", "r²SCAN+rVV10 single point, 4 runs: from 11 s to 43 s (both of those: 16 atoms, 64 k-points, spin-polarised, light settings) on 16 vCPUs, summing to 1.9 min.", "r²SCAN+rVV10 relaxation, 4 runs (8 atoms): from 13 s (4×4×4 k-mesh, spin-polarised, 6 steps) to 68 s (192 k-points, spin-polarised, 7 steps) on 16 vCPUs, summing to 1.9 min.", "r²SCAN+rVV10 single point with band energies (8 atoms, 6×6×6 k-mesh, bands at 162 k-points): 30 s on 16 vCPUs (Intel Xeon).", "r²SCAN+rVV10 single point with density of states (8 atoms, 75 k-points, 600-point k-mesh for the density of states): 19 s on 16 vCPUs (Intel Xeon).", "r²SCAN+rVV10+SOC single point with density of states (8 atoms, 75 k-points, 600-point k-mesh for the density of states): 18 s on 16 vCPUs (AMD EPYC).", "Together these used 96 vCPU-minutes."]}}